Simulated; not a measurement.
{"series": "Exchange of X in CaX2 with H2O, in the gas", "what_changes": "the ligand X", "about": "These values are gathered from the members' own records, and the series may have further members that aren't given here. A pair of members is compared in the methods that have both. The methods disagree on it if two put it in opposite orders, each by more than any stated margin, and it's otherwise too close to tell if one is within that margin. Signs are counted likewise. A percentage is null where the mean size is within the margin. Agreement between methods doesn't show that they're right.", "quantities": [{"quantity": "the reaction's enthalpy at 298 K, in kJ/mol", "methods_and_checks": ["Single points, in Gaussian bases, on PBE0-D3(BJ) structures, with shared vibrational and spin–orbit terms. CCSD(T) is in a triple-zeta basis, with MP2's correction to quadruple zeta. A member may never have been made. The check that follows covers only the members that are marked as within it. On 30 measured exchange enthalpies (nearly all the mean, per ligand, of replacing all of a centre's halides, methyls or hydrides with HF or water), ωB97M-V is off by a mean of 5 kJ/mol (11%), and passes the marks that were set beforehand."], "members": [{"member": "CaCp2 (X = Cp)", "ωB97M-V": 62.9, "PBE0-D3(BJ)": 67.5, "r²SCAN-D4": 63.0, "ωB97M(2)": 65.4, "CCSD(T)": 67.9}, {"member": "Ca(acac)2 (X = acac, acetylacetonato)", "ωB97M-V": 126.5, "PBE0-D3(BJ)": 124.8, "r²SCAN-D4": 123.6, "ωB97M(2)": 128.2, "CCSD(T)": 134.6}, {"member": "Ca(Me-amd)2 (X = Me-amd, N,N'-dimethylacetamidinato)", "ωB97M-V": 34.1, "PBE0-D3(BJ)": 38.5, "r²SCAN-D4": 35.0, "ωB97M(2)": 38.3, "CCSD(T)": 46.7}, {"member": "Ca(iPr-amd)2 (X = iPr-amd, N,N'-diisopropylacetamidinato)", "ωB97M-V": 39.1, "PBE0-D3(BJ)": 42.8, "r²SCAN-D4": 37.7, "ωB97M(2)": 43.3}, {"member": "Ca(dmap)2 (X = dmap, 1-dimethylamino-2-propoxo)", "ωB97M-V": 47.6, "PBE0-D3(BJ)": 50.1, "r²SCAN-D4": 47.3, "ωB97M(2)": 50.8, "CCSD(T)": 58.6}], "agreement": {"margin": 4.0, "all methods": {"on_each_member's_sign": {"agree": 5, "disagree": 0}, "on_each_pair's_order": {"agree": 9, "disagree": 0, "too_close_to_tell": 1}}, "PBE0-D3(BJ) against ωB97M-V": {"on_each_member's_sign": {"agree": 5, "disagree": 0}, "on_each_pair's_order": {"agree": 10, "disagree": 0}, "mean_difference": 2.7, "mean_absolute_difference_as_percent_of_the_mean_size": 5.4, "mean_absolute_difference_in_changes_between_members_as_percent_of_their_mean_size": 7.0}, "r²SCAN-D4 against ωB97M-V": {"on_each_member's_sign": {"agree": 5, "disagree": 0}, "on_each_pair's_order": {"agree": 9, "disagree": 0, "too_close_to_tell": 1}, "mean_difference": -0.72, "mean_absolute_difference_as_percent_of_the_mean_size": 1.8, "mean_absolute_difference_in_changes_between_members_as_percent_of_their_mean_size": 4.4}, "ωB97M(2) against ωB97M-V": {"on_each_member's_sign": {"agree": 5, "disagree": 0}, "on_each_pair's_order": {"agree": 10, "disagree": 0}, "mean_difference": 3.16, "mean_absolute_difference_as_percent_of_the_mean_size": 5.1, "mean_absolute_difference_in_changes_between_members_as_percent_of_their_mean_size": 3.2}, "CCSD(T) against ωB97M-V": {"on_each_member's_sign": {"agree": 4, "disagree": 0}, "on_each_pair's_order": {"agree": 6, "disagree": 0}, "mean_difference": 9.18, "mean_absolute_difference_as_percent_of_the_mean_size": 13.5, "mean_absolute_difference_in_changes_between_members_as_percent_of_their_mean_size": 8.8}}}, {"quantity": "the saddle point's enthalpy over the separate reactants at 298 K, in kJ/mol", "methods_and_checks": ["Single points, in Gaussian bases, on PBE0-D3(BJ) structures, with shared vibrational and spin–orbit terms. CCSD(T) is in a triple-zeta basis, with MP2's correction to quadruple zeta. A member may never have been made. The check that follows covers only the members that are marked as within it. A check on 9 measured activation energies (of β-hydride elimination from alkyls of B, Al and Ga, and of the decay of SiH4, Si2H6 and GeH4) missed its marks, as only 5 gave a saddle in PBE0. With ωB97M-V added for such saddles, 9 of the same cases give one, and ωB97M-V is off by a mean of 10 kJ/mol (6.3%), and most on Si2H6, whose saddle lies under its products. Its changes between like molecules are 83% off, and too few are clear for a verdict. Any complex of the two reactants isn't calculated here. Where a Lewis acid meets a base such as NH3 or H2O, the barrier from their complex can be higher by 100 kJ/mol or more."], "members": [{"member": "CaCp2 (X = Cp)", "note": "In enthalpy the saddle lies below the separate products, so parting those takes more than this barrier.", "ωB97M-V": 24.7, "PBE0-D3(BJ)": 17.4, "r²SCAN-D4": 2.4, "ωB97M(2)": 24.3, "CCSD(T)": 24.8}, {"member": "Ca(Me-amd)2 (X = Me-amd, N,N'-dimethylacetamidinato)", "note": "The saddle lies below the separate reactants, which first bind to each other. In enthalpy the saddle lies below the separate products, so parting those takes more than this barrier.", "ωB97M-V": -62.8, "PBE0-D3(BJ)": -69.4, "r²SCAN-D4": -75.7, "ωB97M(2)": -62.1, "CCSD(T)": -62.0}, {"member": "Ca(iPr-amd)2 (X = iPr-amd, N,N'-diisopropylacetamidinato)", "note": "The saddle lies below the separate reactants, which first bind to each other. In enthalpy the saddle lies below the separate products, so parting those takes more than this barrier.", "ωB97M-V": -69.7, "PBE0-D3(BJ)": -74.4, "r²SCAN-D4": -80.7, "ωB97M(2)": -67.1}, {"member": "Ca(dmap)2 (X = dmap, 1-dimethylamino-2-propoxo)", "note": "The saddle lies below the separate reactants, which first bind to each other. In enthalpy the saddle lies below the separate products, so parting those takes more than this barrier.", "ωB97M-V": -95.1, "PBE0-D3(BJ)": -97.0, "r²SCAN-D4": -103.2, "ωB97M(2)": -93.9, "CCSD(T)": -96.4}], "agreement": {"margin": 4.0, "all methods": {"on_each_member's_sign": {"agree": 3, "disagree": 0, "too_close_to_tell": 1}, "on_each_pair's_order": {"agree": 6, "disagree": 0}}, "PBE0-D3(BJ) against ωB97M-V": {"on_each_member's_sign": {"agree": 4, "disagree": 0}, "on_each_pair's_order": {"agree": 6, "disagree": 0}, "mean_difference": -5.13, "mean_absolute_difference_as_percent_of_the_mean_size": 8.1, "mean_absolute_difference_in_changes_between_members_as_percent_of_their_mean_size": 4.9}, "r²SCAN-D4 against ωB97M-V": {"on_each_member's_sign": {"agree": 3, "disagree": 0, "too_close_to_tell": 1}, "on_each_pair's_order": {"agree": 6, "disagree": 0}, "mean_difference": -13.6, "mean_absolute_difference_as_percent_of_the_mean_size": 21.5, "mean_absolute_difference_in_changes_between_members_as_percent_of_their_mean_size": 12.1}, "ωB97M(2) against ωB97M-V": {"on_each_member's_sign": {"agree": 4, "disagree": 0}, "on_each_pair's_order": {"agree": 6, "disagree": 0}, "mean_difference": 1.02, "mean_absolute_difference_as_percent_of_the_mean_size": 1.9, "mean_absolute_difference_in_changes_between_members_as_percent_of_their_mean_size": 2.6}, "CCSD(T) against ωB97M-V": {"on_each_member's_sign": {"agree": 3, "disagree": 0}, "on_each_pair's_order": {"agree": 3, "disagree": 0}, "mean_difference": -0.133, "mean_absolute_difference_as_percent_of_the_mean_size": 1.2, "mean_absolute_difference_in_changes_between_members_as_percent_of_their_mean_size": 1.8}}}]}